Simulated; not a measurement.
{"formula": "Rb2CeI4Cl2", "space_group": "C2/m", "property": "band gap", "method": {"name": "HSE06, without phonons or spin–orbit coupling, but for the values that name the coupling", "program": "dft", "known_error": "In our three tests on gaps that end in an empty f level, HSE06 without spin–orbit coupling lay 0 to 1.1 eV above the measured optical gap."}, "notes": ["HSE06's band edges were sought on its k-mesh, at points where the ground state's bands lie at or near their edges, and where its own levels pointed to a narrower gap. So a place that symmetry doesn't fix is usually taken from those bands, and is only rough.", "The change that spin–orbit coupling makes to the gap is from HSE06 made self-consistent with it.", "Coordinates of k are in the reciprocal axes of the conventional cell."], "values": {"band_gap_eV": 1.84, "gap_type": "indirect", "valence_top_at": "near k = (0.05, 0, −0.36)", "conduction_bottom_at": "zone-boundary point k = (0.5, 0.5, 0)", "least_direct_gap_eV": 1.94, "least_direct_gap_at": "near k = (0.05, 0, −0.36)", "band_gap_with_spin_orbit_eV": 1.64, "least_direct_gap_with_spin_orbit_eV": 1.74}, "structure": {"cell": {"a": 13.13, "b": 8.295, "c": 6.537, "beta": 98.95}, "sites": [["Rb", "4i", 0.3419, 0, 0.7076], ["Ce", "2a", 0, 0, 0], ["I", "8j", 0.106, 0.2599, 0.7859], ["Cl", "4i", 0.153, 0, 0.3025]], "relaxed_in": "r²SCAN+rVV10", "starting_structure": "a calculated one from the Alexandria database"}, "ground_state": {"method": "r²SCAN+rVV10", "program": "dft", "energy_above_hull_meV_per_atom": 59, "band_gap_eV": 0.96, "band_gap_with_spin_orbit_eV": 0.85, "magnetic_order": "none"}, "run_times": {"this_property": ["HSE06 single point with band energies, 2 runs (9 atoms): 73 s (12 k-points, bands at 2 k-points) and 7.5 min (50 k-points, bands at 6 k-points) on 16 vCPUs (Intel Xeon).", "HSE06+SOC single point with band energies (9 atoms, 12 k-points, bands at 2 k-points): 6.0 min on 16 vCPUs (AMD EPYC).", "Together these used 3.9 vCPU-hours."]}}